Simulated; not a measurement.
{"material": "amorphous SiO₂/largely crystalline HfO₂ with an oxide layer of 75% Sr and 25% Nb", "family": "dipole layers between amorphous silica and largely crystalline hafnia", "design": {"dopant": "Nb", "codopant": "Sr", "share": 75}, "added_cations_1e14_per_cm2": {"Nb": 1.81, "Sr": 5.44}, "method": "Learned potentials made this structure. NEP89 quenched the two films, and PET-MAD relaxed them, and then, with every mass set to 25 u, melted the middle of the stack at 5000 K, held it at 3200 K for 4.5 ps, cooled it to 1400 K in 9 ps and then to 100 K, and relaxed it. r²SCAN at 500 eV (PAW, Γ point, dipole correction) then relaxed it for up to 12 steps, towards 0.12 eV/Å. Atoms tagged 0 stayed where the potentials put them, and those tagged 2 moved as one body. The undoped stacks' and crystalline oxides' values were calculated beforehand in the DFT code, with the same PAW files. A threshold shift is the vacuum step of a blank, which is the same stack with a layer of HfO₂, less this stack's.", "check_against_measurements": "This method missed its check: for six elements, differences between mean shifts were 0.32 V off, where 0.25 was allowed and predicting no change gives 0.44. That supports a large change's direction, and not its size. The other quantities are unchecked. No measured shift was compared for Nb. Measured with Sr alone, in other stacks: the most negative of five caps of unknown dose (Kirsch et al., Applied Physics Letters, 2008), whose shifts were 0.25 to 0.6 V in size (Sivasubramani et al., VLSI Symposium 2007).", "limits": "There is no silicon channel, gate metal or fixed charge, and the layer was put at the interface by hand. The potentials have no explicit long-range electrostatics. PET-MAD's energies favour large dipoles more than r²SCAN's do, so it probably exaggerates differences between layers. The slab's free faces can set its gap. The melt's height is fixed by an assumed volume for each oxide, which the added thickness mostly repeats.", "note": "This is one small glass. Its step scatters from glass to glass by 0.6 to 1.2 V, depending on the layer, so only the mean of many is a prediction. A state's shares are as the DFT code divides it among the atoms, and another division would give other shares.", "zero_of_the_shifts": "The blank only adds HfO₂ to HfO₂, which should shift nothing, yet its vacuum step lies 0.26 ± 0.05 V from that of the stack with no layer, for an unknown cause. So the zero of these shifts is unsure by about that much, and those from the blank were mostly more negative than the measured ones.", "threshold_shift_of_all_cells_V": {"mean": -0.974, "standard_error": 0.083, "cells": 128, "mean_from_the_stack_with_no_layer": -0.709}, "r2SCAN": {"vacuum_step_hafnia_less_silica_eV": 1.019, "slab_gap_eV": 2.97, "highest_filled_state_shares": {"O": 0.95, "Si": 0.0, "Hf": 0.04, "Sr": 0.0, "Nb": 0.0}, "lowest_empty_state_shares": {"O": 0.67, "Si": 0.29, "Hf": 0.01, "Sr": 0.03, "Nb": 0.0}, "threshold_shift_V": -2.86, "largest_force_left_eV_per_angstrom": 0.045, "dopants": {"Nb": {"effective_coordination_number": 5.47, "oxygen_bond_angstrom": 1.992, "share_of_its_oxygens_on_Si": 0.15, "share_of_its_oxygens_on_Hf": 0.85}, "Sr": {"effective_coordination_number": 4.88, "oxygen_bond_angstrom": 2.483, "share_of_its_oxygens_on_Si": 0.58, "share_of_its_oxygens_on_Hf": 0.62}}, "Si_O_Si_bridges": 41, "oxygens_on_one_Si": 14, "O_O_bonds": 0}, "structure_from_the_learned_potentials": {"cell_angstrom": [10.5, 10.5, 30.0], "elements": "O Si O Si O O Si Si O Si O Si O O O O Si O O O O Si Si O O O Si O O O O O Si O O O O Si O O O O Si O O Si Si Si O O O Si O O Si O O O O O O Si Si O O O O O Si Si Si Si O Hf O O Hf O O O Hf Hf O O O Hf O Hf O Hf O O Hf O O O O Hf O O O O O Hf Hf O O Hf Hf O O Hf Hf O Hf O O Hf O O O O O O O O Hf O Hf O Hf O O O O O O Hf O O O Hf Hf Hf O O Sr O O Nb Nb Sr Sr O O Sr Sr O Sr O O O O", "tags": "0011100001111100010101111001100101010111011010111111001101100000000000111122222221121211112122221211111121212222222221211112222111221212111121111111111111111111111", "positions_angstrom": [[10.264, 2.8, 5.716], [2.263, 7.018, 7.26], [10.177, 5.674, 13.756], [7.257, 8.169, 11.885], [3.765, 6.704, 11.462], [3.798, 2.827, 8.505], [10.419, 5.594, 7.756], [8.931, 3.667, 6.225], [3.517, 6.931, 6.257], [4.715, 6.502, 12.824], [4.722, 3.533, 10.726], [3.314, 3.389, 9.952], [8.02, 9.013, 16.986], [4.294, 0.113, 10.624], [2.628, 7.058, 8.841], [5.298, 7.05, 8.081], [6.586, 6.3, 8.674], [8.157, 8.923, 12.933], [7.691, 7.498, 8.738], [8.361, 7.114, 11.102], [1.378, 5.684, 7.077], [8.371, 2.346, 16.786], [3.191, 0.845, 14.449], [9.13, 2.353, 10.161], [1.689, 10.152, 11.222], [4.754, 1.205, 6.564], [3.985, 2.627, 6.901], [6.54, 9.107, 10.761], [0.744, 9.578, 17.153], [5.816, 10.239, 8.535], [1.142, 0.468, 6.346], [3.918, 6.48, 14.189], [9.658, 3.0, 8.786], [3.305, 1.043, 12.833], [2.437, 2.69, 6.353], [0.952, 4.799, 16.005], [10.167, 6.987, 8.532], [5.917, 4.498, 11.152], [2.513, 4.839, 10.133], [2.381, 9.953, 14.73], [7.506, 3.908, 5.439], [1.421, 7.62, 10.811], [5.85, 10.43, 10.142], [3.308, 9.922, 7.656], [8.309, 1.845, 12.742], [5.055, 7.336, 6.494], [0.955, 9.142, 10.161], [9.041, 7.587, 9.645], [6.181, 5.712, 10.123], [6.762, 1.198, 10.584], [9.827, 8.916, 10.234], [0.114, 5.943, 15.288], [1.452, 8.335, 6.752], [1.031, 9.946, 8.753], [2.611, 6.495, 10.348], [2.503, 2.15, 10.625], [5.306, 8.948, 6.27], [8.026, 3.715, 16.062], [6.002, 7.495, 12.684], [5.923, 6.235, 5.628], [10.247, 4.506, 8.938], [1.723, 9.815, 7.331], [6.281, 4.722, 6.2], [6.855, 5.044, 7.689], [4.933, 3.802, 6.272], [8.547, 2.899, 7.608], [9.44, 5.187, 6.535], [0.447, 2.175, 8.201], [0.943, 2.064, 6.632], [4.836, 10.209, 7.229], [2.954, 0.733, 11.306], [7.906, 2.158, 11.24], [0.671, 7.844, 20.65], [9.315, 1.371, 20.414], [0.62, 6.409, 24.498], [0.615, 8.851, 24.56], [9.37, 2.463, 24.137], [2.366, 6.458, 22.539], [4.116, 6.408, 24.496], [2.367, 1.211, 22.555], [2.366, 7.704, 24.128], [2.439, 6.622, 20.353], [9.37, 10.34, 19.056], [9.367, 9.183, 22.746], [2.552, 2.804, 18.824], [5.869, 2.463, 24.137], [2.32, 0.138, 19.163], [5.878, 1.483, 20.51], [8.744, 2.558, 18.373], [0.749, 9.33, 19.305], [5.864, 6.462, 22.539], [0.871, 7.405, 15.404], [0.619, 5.045, 23.021], [2.367, 3.929, 22.74], [7.618, 8.851, 24.561], [0.618, 3.607, 24.556], [4.241, 0.088, 20.899], [9.367, 7.707, 24.13], [2.834, 5.388, 18.686], [4.106, 7.818, 20.699], [7.654, 2.625, 20.713], [7.789, 7.797, 20.287], [5.857, 2.732, 18.83], [7.494, 9.351, 19.054], [4.117, 10.297, 23.037], [0.418, 2.52, 20.297], [9.37, 6.459, 22.542], [7.503, 4.102, 19.287], [7.619, 10.299, 23.04], [5.869, 3.933, 22.742], [7.619, 1.165, 24.514], [2.368, 2.46, 24.138], [0.617, 10.297, 23.038], [9.371, 3.929, 22.738], [7.621, 5.045, 23.019], [0.621, 1.164, 24.514], [4.116, 8.849, 24.558], [9.499, 6.558, 20.378], [4.119, 1.163, 24.513], [4.128, 2.666, 20.651], [4.115, 5.271, 20.848], [5.926, 0.235, 18.875], [0.688, 5.354, 20.801], [5.869, 9.187, 22.75], [7.621, 3.608, 24.552], [5.868, 1.215, 22.555], [5.867, 7.705, 24.128], [5.759, 8.178, 18.848], [5.152, 1.393, 17.12], [9.893, 9.598, 14.951], [4.117, 5.045, 23.021], [2.366, 9.184, 22.747], [7.567, 5.338, 20.934], [9.368, 1.21, 22.556], [9.198, 6.504, 16.019], [7.616, 6.41, 24.492], [2.478, 8.108, 18.772], [2.224, 1.617, 20.469], [0.568, 0.092, 20.967], [4.289, 3.28, 17.082], [4.117, 3.606, 24.554], [5.837, 6.722, 20.371], [0.681, 0.392, 15.707], [4.091, 9.389, 19.233], [2.055, 1.876, 15.054], [5.829, 5.266, 18.94], [8.212, 4.267, 13.83], [9.968, 7.756, 18.435], [5.52, 5.044, 12.637], [4.063, 3.934, 19.066], [9.671, 8.247, 16.646], [7.711, 0.17, 14.472], [10.449, 8.052, 13.086], [7.516, 0.034, 20.864], [7.089, 1.319, 16.565], [3.05, 8.138, 16.207], [0.579, 4.093, 18.367], [4.65, 1.163, 15.067], [3.111, 4.134, 15.237], [7.293, 3.697, 11.337], [4.109, 10.158, 17.266], [9.077, 5.268, 18.905], [9.656, 1.615, 16.06]]}, "structure_after_r2SCAN": {"cell_angstrom": [10.5, 10.5, 30.0], "elements": "O Si O Si O O Si Si O Si O Si O O O O Si O O O O Si Si O O O Si O O O O O Si O O O O Si O O O O Si O O Si Si Si O O O Si O O Si O O O O O O Si Si O O O O O Si Si Si Si O Hf O O Hf O O O Hf Hf O O O Hf O Hf O Hf O O Hf O O O O Hf O O O O O Hf Hf O O Hf Hf O O Hf Hf O Hf O O Hf O O O O O O O O Hf O Hf O Hf O O O O O O Hf O O O Hf Hf Hf O O Sr O O Nb Nb Sr Sr O O Sr Sr O Sr O O O O", "tags": "0011100001111100010101111001100101010111011010111111001101100000000000111122222221121211112122221211111121212222222221211112222111221212111121111111111111111111111", "positions_angstrom": [[10.264, 2.8, 5.716], [2.263, 7.018, 7.26], [10.276, 5.757, 13.683], [7.275, 8.193, 11.881], [3.767, 6.704, 11.442], [3.798, 2.827, 8.505], [10.419, 5.594, 7.756], [8.931, 3.667, 6.225], [3.517, 6.931, 6.257], [4.734, 6.529, 12.803], [4.706, 3.545, 10.723], [3.303, 3.393, 9.952], [8.184, 9.227, 16.822], [4.283, 0.1, 10.562], [2.628, 7.058, 8.841], [5.298, 7.05, 8.081], [6.586, 6.3, 8.674], [8.177, 8.934, 12.926], [7.691, 7.498, 8.738], [8.372, 7.122, 11.092], [1.378, 5.684, 7.077], [8.602, 2.517, 16.693], [3.394, 0.956, 14.389], [9.129, 2.344, 10.145], [1.708, 10.166, 11.219], [4.754, 1.205, 6.564], [3.985, 2.627, 6.901], [6.567, 9.128, 10.745], [0.904, 9.722, 17.012], [5.816, 10.239, 8.535], [1.142, 0.468, 6.346], [3.946, 6.556, 14.163], [9.658, 3.0, 8.786], [3.426, 1.12, 12.757], [2.437, 2.69, 6.353], [1.004, 4.901, 15.956], [10.167, 6.987, 8.532], [5.911, 4.498, 11.151], [2.5, 4.842, 10.114], [2.58, 10.065, 14.655], [7.506, 3.908, 5.439], [1.421, 7.632, 10.791], [5.851, 10.438, 10.14], [3.308, 9.922, 7.656], [8.345, 1.855, 12.714], [5.055, 7.336, 6.494], [0.962, 9.159, 10.17], [9.042, 7.598, 9.647], [6.177, 5.705, 10.109], [6.75, 1.216, 10.564], [9.833, 8.928, 10.218], [0.192, 6.049, 15.224], [1.452, 8.335, 6.752], [1.031, 9.946, 8.753], [2.606, 6.495, 10.35], [2.482, 2.149, 10.589], [5.306, 8.948, 6.27], [8.251, 3.911, 16.016], [6.007, 7.518, 12.63], [5.923, 6.235, 5.628], [10.247, 4.506, 8.938], [1.723, 9.815, 7.331], [6.281, 4.722, 6.2], [6.855, 5.044, 7.689], [4.933, 3.802, 6.272], [8.547, 2.899, 7.608], [9.44, 5.187, 6.535], [0.447, 2.175, 8.201], [0.943, 2.064, 6.632], [4.836, 10.209, 7.229], [2.977, 0.751, 11.283], [7.902, 2.158, 11.23], [0.864, 8.032, 20.51], [9.532, 1.565, 20.287], [0.83, 6.596, 24.362], [0.825, 9.038, 24.423], [9.58, 2.65, 24.0], [2.576, 6.645, 22.403], [4.326, 6.595, 24.36], [2.577, 1.398, 22.419], [2.576, 7.891, 23.992], [2.633, 6.802, 20.21], [9.572, 10.527, 18.917], [9.576, 9.37, 22.61], [2.779, 2.982, 18.704], [6.079, 2.65, 24.001], [2.526, 0.311, 19.02], [6.1, 1.676, 20.39], [8.991, 2.723, 18.271], [0.943, 9.52, 19.178], [6.074, 6.649, 22.402], [0.986, 7.499, 15.322], [0.829, 5.232, 22.885], [2.577, 4.116, 22.604], [7.828, 9.038, 24.425], [0.828, 3.794, 24.42], [4.44, 0.287, 20.756], [9.577, 7.894, 23.993], [3.051, 5.575, 18.526], [4.306, 7.995, 20.552], [7.868, 2.819, 20.575], [7.992, 7.993, 20.186], [6.057, 2.927, 18.712], [7.701, 9.541, 18.95], [4.327, 10.484, 22.901], [0.646, 2.693, 20.194], [9.58, 6.646, 22.406], [7.715, 4.298, 19.145], [7.828, 10.486, 22.903], [6.079, 4.12, 22.606], [7.829, 1.352, 24.378], [2.578, 2.647, 24.001], [0.827, 10.484, 22.902], [9.581, 4.116, 22.602], [7.831, 5.232, 22.882], [0.831, 1.35, 24.378], [4.325, 9.036, 24.421], [9.693, 6.746, 20.264], [4.329, 1.35, 24.377], [4.349, 2.866, 20.547], [4.32, 5.444, 20.694], [6.127, 0.425, 18.744], [0.903, 5.54, 20.641], [6.078, 9.374, 22.614], [7.831, 3.795, 24.416], [6.078, 1.402, 22.419], [6.077, 7.892, 23.992], [5.981, 8.363, 18.727], [5.353, 1.565, 17.02], [10.065, 9.74, 14.79], [4.327, 5.232, 22.884], [2.576, 9.37, 22.61], [7.764, 5.524, 20.788], [9.578, 1.396, 22.42], [9.285, 6.678, 15.907], [7.826, 6.597, 24.356], [2.658, 8.285, 18.641], [2.454, 1.778, 20.345], [0.779, 0.271, 20.824], [4.503, 3.418, 16.946], [4.327, 3.793, 24.417], [6.054, 6.907, 20.236], [0.85, 0.514, 15.559], [4.298, 9.565, 19.114], [2.263, 2.0, 14.969], [6.044, 5.46, 18.79], [8.364, 4.287, 13.772], [10.095, 7.945, 18.329], [5.517, 5.066, 12.618], [4.287, 4.119, 18.98], [9.817, 8.402, 16.543], [7.817, 0.198, 14.513], [10.482, 8.116, 13.054], [7.725, 0.221, 20.722], [7.292, 1.531, 16.473], [3.196, 8.245, 16.162], [0.783, 4.272, 18.336], [4.875, 1.276, 14.936], [3.192, 4.291, 15.251], [7.287, 3.695, 11.303], [4.321, 10.305, 17.132], [9.281, 5.466, 18.774], [9.847, 1.761, 15.931]]}, "run_times": ["melt and quench of 2 cells with the learned potential PET-MAD, 64 runs (163 atoms): 3,030 to 8,620 s each on 4 vCPUs (AMD EPYC, Intel Xeon).", "r²SCAN relaxation, 128 runs (163 atoms): 146 to 1,236 s each on 16 vCPUs (AMD EPYC, Intel Xeon).", "HSE06 single point, 4 runs (163 atoms): 432 to 804 s each on 16 vCPUs (AMD EPYC)."]}